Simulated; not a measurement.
{"series": "Ions by the loss of X from BMe2X, in the gas", "what_changes": "the ligand X", "about": "These values are gathered from the members' own records, and the series may have further members that aren't given here. A pair of members is compared in the methods that have both. The methods disagree on it if two put it in opposite orders, each by more than any stated margin, and it's otherwise too close to tell if one is within that margin. Signs are counted likewise. A percentage is null where the mean size is within the margin. Agreement between methods doesn't show that they're right.", "quantities": [{"quantity": "the threshold at 0 K of dissociative attachment, with the electron on what is lost, in eV", "methods_and_checks": ["A threshold is the least energy that an electron has to bring for the parts at rest, with no barrier or resonance calculated, and a negative one means that the step gives out energy. Single points in PySCF, in a triple-zeta basis with diffuse functions (quadruple zeta for CCSD(T)), on ωB97X-D3(BJ) structures, with a shared spin–orbit shift and, unless the value is vertical, zero-point energy. A member may never have been made. Each ion has the lowest form that any start reached. Other isomers weren't searched for, and may lie lower. Thresholds of attachment aren't checked against measurements."], "members": [{"member": "e⁻ + BCpMe2 → BMe2 + Cp⁻ (X = Cp)", "ωB97M-V": 1.9, "PBE0-D3(BJ)": 1.8, "r²SCAN-D4": 1.68, "B2GP-PLYP-D3(BJ)": 1.81, "CCSD(T)": 1.9}, {"member": "e⁻ + B(allyl)Me2 → BMe2 + allyl⁻ (X = allyl, allyl)", "ωB97M-V": 3.3, "PBE0-D3(BJ)": 3.15, "r²SCAN-D4": 2.98, "B2GP-PLYP-D3(BJ)": 3.21, "CCSD(T)": 3.28}, {"member": "e⁻ + BHMe2 → BMe2 + H⁻ (X = H)", "ωB97M-V": 3.69, "PBE0-D3(BJ)": 3.64, "r²SCAN-D4": 3.51, "B2GP-PLYP-D3(BJ)": 3.83, "CCSD(T)": 3.7}, {"member": "e⁻ + BMe3 → BMe2 + CH3⁻ (X = Me)", "ωB97M-V": 4.43, "PBE0-D3(BJ)": 4.37, "r²SCAN-D4": 4.2, "B2GP-PLYP-D3(BJ)": 4.37, "CCSD(T)": 4.35}, {"member": "e⁻ + BMe2Et → BMe2 + C2H5⁻ (X = Et)", "ωB97M-V": 4.56, "PBE0-D3(BJ)": 4.48, "r²SCAN-D4": 4.32, "B2GP-PLYP-D3(BJ)": 4.5, "CCSD(T)": 4.49}, {"member": "e⁻ + BMe2(iPr) → BMe2 + iPr⁻ (X = iPr, isopropyl)", "ωB97M-V": 4.42, "PBE0-D3(BJ)": 4.29, "r²SCAN-D4": 4.1, "B2GP-PLYP-D3(BJ)": 4.34, "CCSD(T)": 4.34}, {"member": "e⁻ + BMe2(tBu) → BMe2 + tBu⁻ (X = tBu, tert-butyl)", "ωB97M-V": 4.16, "PBE0-D3(BJ)": 3.98, "r²SCAN-D4": 3.76, "B2GP-PLYP-D3(BJ)": 4.03, "CCSD(T)": 4.05}, {"member": "e⁻ + BMe2(CH2tBu) → BMe2 + CH2tBu⁻ (X = CH2tBu, neopentyl)", "ωB97M-V": 4.2, "PBE0-D3(BJ)": 4.12, "r²SCAN-D4": 3.92, "B2GP-PLYP-D3(BJ)": 4.12, "CCSD(T)": 4.1}, {"member": "e⁻ + BMe2(CH2SiMe3) → BMe2 + CH2SiMe3⁻ (X = CH2SiMe3, trimethylsilylmethyl)", "ωB97M-V": 3.7, "PBE0-D3(BJ)": 3.65, "r²SCAN-D4": 3.48, "B2GP-PLYP-D3(BJ)": 3.64, "CCSD(T)": 3.6}, {"member": "e⁻ + BMe2(CH2Ph) → BMe2 + CH2Ph⁻ (X = CH2Ph, benzyl)", "ωB97M-V": 3.11, "PBE0-D3(BJ)": 2.93, "r²SCAN-D4": 2.73, "B2GP-PLYP-D3(BJ)": 3.0, "CCSD(T)": 3.03}, {"member": "e⁻ + BMe2Ph → BMe2 + Ph⁻ (X = Ph)", "ωB97M-V": 3.92, "PBE0-D3(BJ)": 3.9, "r²SCAN-D4": 3.74, "B2GP-PLYP-D3(BJ)": 3.92, "CCSD(T)": 3.89}, {"member": "e⁻ + BMe2(SiMe3) → BMe2 + SiMe3⁻ (X = SiMe3, trimethylsilyl)", "ωB97M-V": 2.79, "PBE0-D3(BJ)": 2.76, "r²SCAN-D4": 2.63, "B2GP-PLYP-D3(BJ)": 2.79, "CCSD(T)": 2.74}, {"member": "e⁻ + BMe2(SiCl3) → BMe2 + SiCl3⁻ (X = SiCl3, trichlorosilyl)", "ωB97M-V": 0.88, "PBE0-D3(BJ)": 0.9, "r²SCAN-D4": 0.82, "B2GP-PLYP-D3(BJ)": 0.94, "CCSD(T)": 0.96}, {"member": "e⁻ + BMe2F → BMe2 + F⁻ (X = F)", "ωB97M-V": 4.02, "PBE0-D3(BJ)": 3.89, "r²SCAN-D4": 3.84, "B2GP-PLYP-D3(BJ)": 3.9, "CCSD(T)": 3.96}, {"member": "e⁻ + BMe2Cl → BMe2 + Cl⁻ (X = Cl)", "ωB97M-V": 1.84, "PBE0-D3(BJ)": 1.76, "r²SCAN-D4": 1.65, "B2GP-PLYP-D3(BJ)": 1.77, "CCSD(T)": 1.81}, {"member": "e⁻ + BMe2Br → BMe2 + Br⁻ (X = Br)", "ωB97M-V": 1.33, "PBE0-D3(BJ)": 1.25, "r²SCAN-D4": 1.14, "B2GP-PLYP-D3(BJ)": 1.27, "CCSD(T)": 1.28}, {"member": "e⁻ + BMe2I → BMe2 + I⁻ (X = I)", "ωB97M-V": 0.76, "PBE0-D3(BJ)": 0.72, "r²SCAN-D4": 0.58, "B2GP-PLYP-D3(BJ)": 0.74, "CCSD(T)": 0.72}, {"member": "e⁻ + BMe2(NCO) → BMe2 + NCO⁻ (X = NCO, isocyanato)", "ωB97M-V": 2.41, "PBE0-D3(BJ)": 2.38, "r²SCAN-D4": 2.28, "B2GP-PLYP-D3(BJ)": 2.34, "CCSD(T)": 2.28}, {"member": "e⁻ + BMe2(NH2) → BMe2 + NH2⁻ (X = NH2, amido)", "ωB97M-V": 5.21, "PBE0-D3(BJ)": 5.13, "r²SCAN-D4": 4.96, "B2GP-PLYP-D3(BJ)": 5.11, "CCSD(T)": 5.09}, {"member": "e⁻ + BMe2(NHMe) → BMe2 + NHMe⁻ (X = NHMe, methylamido)", "ωB97M-V": 5.23, "PBE0-D3(BJ)": 5.13, "r²SCAN-D4": 4.96, "B2GP-PLYP-D3(BJ)": 5.16, "CCSD(T)": 5.17}, {"member": "e⁻ + BMe2(NHtBu) → BMe2 + NHtBu⁻ (X = NHtBu, tert-butylamido)", "ωB97M-V": 4.83, "PBE0-D3(BJ)": 4.72, "r²SCAN-D4": 4.5, "B2GP-PLYP-D3(BJ)": 4.74, "CCSD(T)": 4.73}, {"member": "e⁻ + BMe2(NMe2) → BMe2 + NMe2⁻ (X = NMe2, dimethylamido)", "ωB97M-V": 4.84, "PBE0-D3(BJ)": 4.68, "r²SCAN-D4": 4.47, "B2GP-PLYP-D3(BJ)": 4.76, "CCSD(T)": 4.82}, {"member": "e⁻ + BMe2(NEtMe) → BMe2 + NEtMe⁻ (X = NEtMe, ethylmethylamido)", "ωB97M-V": 4.72, "PBE0-D3(BJ)": 4.56, "r²SCAN-D4": 4.34, "B2GP-PLYP-D3(BJ)": 4.64, "CCSD(T)": 4.69}, {"member": "e⁻ + BMe2(NEt2) → BMe2 + NEt2⁻ (X = NEt2, diethylamido)", "ωB97M-V": 4.65, "PBE0-D3(BJ)": 4.48, "r²SCAN-D4": 4.25, "B2GP-PLYP-D3(BJ)": 4.56, "CCSD(T)": 4.6}, {"member": "e⁻ + BMe2(NiPr2) → BMe2 + NiPr2⁻ (X = NiPr2, diisopropylamido)", "ωB97M-V": 4.42, "PBE0-D3(BJ)": 4.27, "r²SCAN-D4": 4.02, "B2GP-PLYP-D3(BJ)": 4.32}, {"member": "e⁻ + BMe2(NC4H8) → BMe2 + NC4H8⁻ (X = NC4H8, pyrrolidino)", "ωB97M-V": 4.86, "PBE0-D3(BJ)": 4.69, "r²SCAN-D4": 4.46, "B2GP-PLYP-D3(BJ)": 4.75, "CCSD(T)": 4.75}, {"member": "e⁻ + BMe2(NSi2H6) → BMe2 + NSi2H6⁻ (X = NSi2H6, disilylamido)", "ωB97M-V": 2.85, "PBE0-D3(BJ)": 2.73, "r²SCAN-D4": 2.52, "B2GP-PLYP-D3(BJ)": 2.82, "CCSD(T)": 2.79}, {"member": "e⁻ + BMe2(OH) → BMe2 + OH⁻ (X = OH, hydroxo)", "ωB97M-V": 4.72, "PBE0-D3(BJ)": 4.62, "r²SCAN-D4": 4.5, "B2GP-PLYP-D3(BJ)": 4.59, "CCSD(T)": 4.62}, {"member": "e⁻ + BMe2(OMe) → BMe2 + OCH3⁻ (X = OMe, methoxo)", "ωB97M-V": 4.39, "PBE0-D3(BJ)": 4.21, "r²SCAN-D4": 4.09, "B2GP-PLYP-D3(BJ)": 4.31, "CCSD(T)": 4.36}, {"member": "e⁻ + BMe2(OEt) → BMe2 + OEt⁻ (X = OEt, ethoxo)", "ωB97M-V": 4.29, "PBE0-D3(BJ)": 4.1, "r²SCAN-D4": 3.95, "B2GP-PLYP-D3(BJ)": 4.19, "CCSD(T)": 4.24}, {"member": "e⁻ + BMe2(OiPr) → BMe2 + OiPr⁻ (X = OiPr, isopropoxo)", "ωB97M-V": 4.21, "PBE0-D3(BJ)": 4.03, "r²SCAN-D4": 3.87, "B2GP-PLYP-D3(BJ)": 4.11, "CCSD(T)": 4.15}, {"member": "e⁻ + BMe2(OtBu) → BMe2 + OtBu⁻ (X = OtBu, tert-butoxo)", "ωB97M-V": 4.05, "PBE0-D3(BJ)": 3.88, "r²SCAN-D4": 3.71, "B2GP-PLYP-D3(BJ)": 3.95, "CCSD(T)": 3.97}, {"member": "e⁻ + BMe2(OCH2CF3) → BMe2 + OCH2CF3⁻ (X = OCH2CF3, 2,2,2-trifluoroethoxo)", "ωB97M-V": 3.49, "PBE0-D3(BJ)": 3.33, "r²SCAN-D4": 3.19, "B2GP-PLYP-D3(BJ)": 3.4, "CCSD(T)": 3.46}, {"member": "e⁻ + BMe2(OPh) → BMe2 + OPh⁻ (X = OPh, phenoxo)", "ωB97M-V": 2.91, "PBE0-D3(BJ)": 2.7, "r²SCAN-D4": 2.56, "B2GP-PLYP-D3(BJ)": 2.8, "CCSD(T)": 2.86}, {"member": "e⁻ + BMe2(OSiH3) → BMe2 + SiH3O⁻ (X = OSiH3, siloxo)", "ωB97M-V": 3.28, "PBE0-D3(BJ)": 3.15, "r²SCAN-D4": 2.99, "B2GP-PLYP-D3(BJ)": 3.23, "CCSD(T)": 3.22}, {"member": "e⁻ + BMe2(OSiMe3) → BMe2 + OSiMe3⁻ (X = OSiMe3, trimethylsiloxo)", "ωB97M-V": 3.57, "PBE0-D3(BJ)": 3.47, "r²SCAN-D4": 3.3, "B2GP-PLYP-D3(BJ)": 3.48, "CCSD(T)": 3.46}, {"member": "e⁻ + BMe2(SMe) → BMe2 + SMe⁻ (X = SMe, methanethiolato)", "ωB97M-V": 2.8, "PBE0-D3(BJ)": 2.77, "r²SCAN-D4": 2.65, "B2GP-PLYP-D3(BJ)": 2.76, "CCSD(T)": 2.77}, {"member": "e⁻ + BMe2(StBu) → BMe2 + StBu⁻ (X = StBu, tert-butanethiolato)", "ωB97M-V": 2.5, "PBE0-D3(BJ)": 2.49, "r²SCAN-D4": 2.34, "B2GP-PLYP-D3(BJ)": 2.48, "CCSD(T)": 2.46}, {"member": "e⁻ + BMe2(O2CH) → BMe2 + O2CH⁻ (X = O2CH, formato)", "ωB97M-V": 2.29, "PBE0-D3(BJ)": 2.13, "r²SCAN-D4": 2.04, "B2GP-PLYP-D3(BJ)": 2.13, "CCSD(T)": 2.24}, {"member": "e⁻ + BMe2(OAc) → BMe2 + OAc⁻ (X = OAc, acetato)", "ωB97M-V": 2.6, "PBE0-D3(BJ)": 2.46, "r²SCAN-D4": 2.36, "B2GP-PLYP-D3(BJ)": 2.44, "CCSD(T)": 2.54}, {"member": "e⁻ + BMe2(acac) → BMe2 + acac⁻ (X = acac, acetylacetonato)", "ωB97M-V": 2.95, "PBE0-D3(BJ)": 2.8, "r²SCAN-D4": 2.67, "B2GP-PLYP-D3(BJ)": 2.83, "CCSD(T)": 2.89}, {"member": "e⁻ + BMe2(hfac) → BMe2 + hfac⁻ (X = hfac, hexafluoroacetylacetonato)", "ωB97M-V": 1.67, "PBE0-D3(BJ)": 1.53, "r²SCAN-D4": 1.39, "B2GP-PLYP-D3(BJ)": 1.55}, {"member": "e⁻ + BMe2(Me-amd) → BMe2 + Me-amd⁻ (X = Me-amd, N,N'-dimethylacetamidinato)", "ωB97M-V": 3.47, "PBE0-D3(BJ)": 3.45, "r²SCAN-D4": 3.19, "B2GP-PLYP-D3(BJ)": 3.4, "CCSD(T)": 3.41}, {"member": "e⁻ + BMe2(dmae) → BMe2 + dmae⁻ (X = dmae, 2-dimethylaminoethoxo)", "ωB97M-V": 4.24, "PBE0-D3(BJ)": 4.03, "r²SCAN-D4": 3.84, "B2GP-PLYP-D3(BJ)": 4.13, "CCSD(T)": 4.26}, {"member": "e⁻ + BMe2(dmp) → BMe2 + dmp⁻ (X = dmp, 3-dimethylaminopropyl)", "ωB97M-V": 4.94, "PBE0-D3(BJ)": 4.85, "r²SCAN-D4": 4.61, "B2GP-PLYP-D3(BJ)": 4.87, "CCSD(T)": 4.95}], "agreement": {"margin": 0.05, "all methods": {"on_each_member's_sign": {"agree": 45, "disagree": 0}, "on_each_pair's_order": {"agree": 937, "disagree": 9, "too_close_to_tell": 44}}, "PBE0-D3(BJ) against ωB97M-V": {"on_each_member's_sign": {"agree": 45, "disagree": 0}, "on_each_pair's_order": {"agree": 952, "disagree": 2, "too_close_to_tell": 36}, "mean_difference": -0.112, "mean_absolute_difference_as_percent_of_the_mean_size": 3.2, "mean_absolute_difference_in_changes_between_members_as_percent_of_their_mean_size": 5.2}, "r²SCAN-D4 against ωB97M-V": {"on_each_member's_sign": {"agree": 45, "disagree": 0}, "on_each_pair's_order": {"agree": 945, "disagree": 5, "too_close_to_tell": 40}, "mean_difference": -0.274, "mean_absolute_difference_as_percent_of_the_mean_size": 7.7, "mean_absolute_difference_in_changes_between_members_as_percent_of_their_mean_size": 7.4}, "B2GP-PLYP-D3(BJ) against ωB97M-V": {"on_each_member's_sign": {"agree": 45, "disagree": 0}, "on_each_pair's_order": {"agree": 955, "disagree": 0, "too_close_to_tell": 35}, "mean_difference": -0.0749, "mean_absolute_difference_as_percent_of_the_mean_size": 2.4, "mean_absolute_difference_in_changes_between_members_as_percent_of_their_mean_size": 4.0}, "CCSD(T) against ωB97M-V": {"on_each_member's_sign": {"agree": 43, "disagree": 0}, "on_each_pair's_order": {"agree": 876, "disagree": 0, "too_close_to_tell": 27}, "mean_difference": -0.0542, "mean_absolute_difference_as_percent_of_the_mean_size": 1.7, "mean_absolute_difference_in_changes_between_members_as_percent_of_their_mean_size": 3.5}}}, {"quantity": "the threshold at 0 K of dissociative ionisation, in eV", "methods_and_checks": ["A threshold is the least energy that an electron has to bring for the parts at rest, with no barrier or resonance calculated, and a negative one means that the step gives out energy. Single points in PySCF, in a triple-zeta basis with diffuse functions (quadruple zeta for CCSD(T)), on ωB97X-D3(BJ) structures, with a shared spin–orbit shift and, unless the value is vertical, zero-point energy. A member may never have been made. Each ion has the lowest form that any start reached. Other isomers weren't searched for, and may lie lower. The check that follows covers only the members that are marked as within it. On 16 measured thresholds of dissociative ionisation (of halomethanes, three hydrides and three carbonyls), ωB97M-V is off by a mean of 0.25 eV (2.1%), which passes the limit of 3% that was set beforehand, as do its trends."], "members": [{"member": "e⁻ + BCpMe2 → BMe2⁺ + Cp + 2 e⁻ (X = Cp)", "ωB97M-V": 9.55, "PBE0-D3(BJ)": 9.61, "r²SCAN-D4": 9.48, "B2GP-PLYP-D3(BJ)": 9.64, "CCSD(T)": 9.78}, {"member": "e⁻ + B(allyl)Me2 → BMe2⁺ + allyl + 2 e⁻ (X = allyl, allyl)", "ωB97M-V": 9.65, "PBE0-D3(BJ)": 9.63, "r²SCAN-D4": 9.43, "B2GP-PLYP-D3(BJ)": 9.67, "CCSD(T)": 9.82}, {"member": "e⁻ + BHMe2 → BMe2⁺ + H + 2 e⁻ (X = H)", "ωB97M-V": 10.32, "PBE0-D3(BJ)": 10.3, "r²SCAN-D4": 10.3, "B2GP-PLYP-D3(BJ)": 10.34, "CCSD(T)": 10.49}, {"member": "e⁻ + BMe3 → BMe2⁺ + CH3 + 2 e⁻ (X = Me)", "ωB97M-V": 10.35, "PBE0-D3(BJ)": 10.37, "r²SCAN-D4": 10.18, "B2GP-PLYP-D3(BJ)": 10.31, "CCSD(T)": 10.47}, {"member": "e⁻ + BMe2Et → BMe2⁺ + C2H5 + 2 e⁻ (X = Et)", "ωB97M-V": 10.18, "PBE0-D3(BJ)": 10.17, "r²SCAN-D4": 9.99, "B2GP-PLYP-D3(BJ)": 10.15, "CCSD(T)": 10.33}, {"member": "e⁻ + BMe2(iPr) → BMe2⁺ + iPr + 2 e⁻ (X = iPr, isopropyl)", "ωB97M-V": 9.99, "PBE0-D3(BJ)": 9.96, "r²SCAN-D4": 9.78, "B2GP-PLYP-D3(BJ)": 9.98, "CCSD(T)": 10.18}, {"member": "e⁻ + BMe2(tBu) → BMe2⁺ + tBu + 2 e⁻ (X = tBu, tert-butyl)", "ωB97M-V": 9.89, "PBE0-D3(BJ)": 9.81, "r²SCAN-D4": 9.64, "B2GP-PLYP-D3(BJ)": 9.88, "CCSD(T)": 10.11}, {"member": "e⁻ + BMe2(CH2tBu) → BMe2⁺ + CH2tBu + 2 e⁻ (X = CH2tBu, neopentyl)", "ωB97M-V": 10.19, "PBE0-D3(BJ)": 10.16, "r²SCAN-D4": 9.98, "B2GP-PLYP-D3(BJ)": 10.15, "CCSD(T)": 10.33}, {"member": "e⁻ + BMe2(CH2SiMe3) → BMe2⁺ + CH2SiMe3 + 2 e⁻ (X = CH2SiMe3, trimethylsilylmethyl)", "ωB97M-V": 10.44, "PBE0-D3(BJ)": 10.45, "r²SCAN-D4": 10.27, "B2GP-PLYP-D3(BJ)": 10.42, "CCSD(T)": 10.58}, {"member": "e⁻ + BMe2(CH2Ph) → BMe2⁺ + CH2Ph + 2 e⁻ (X = CH2Ph, benzyl)", "note": "In the reference determinant of B2GP-PLYP-D3(BJ), CH2Ph is a mixture of spins (⟨S²⟩ is 0.95, against 0.75 for a pure doublet), which makes B2GP-PLYP-D3(BJ) less sure.", "ωB97M-V": 9.84, "PBE0-D3(BJ)": 9.82, "r²SCAN-D4": 9.63, "B2GP-PLYP-D3(BJ)": 9.97, "CCSD(T)": 10.0}, {"member": "e⁻ + BMe2Ph → BMe2⁺ + Ph + 2 e⁻ (X = Ph)", "ωB97M-V": 10.91, "PBE0-D3(BJ)": 10.89, "r²SCAN-D4": 10.71, "B2GP-PLYP-D3(BJ)": 10.97, "CCSD(T)": 11.08}, {"member": "e⁻ + BMe2(SiMe3) → BMe2⁺ + SiMe3 + 2 e⁻ (X = SiMe3, trimethylsilyl)", "ωB97M-V": 9.58, "PBE0-D3(BJ)": 9.55, "r²SCAN-D4": 9.42, "B2GP-PLYP-D3(BJ)": 9.56, "CCSD(T)": 9.73}, {"member": "e⁻ + BMe2(SiCl3) → BMe2⁺ + SiCl3 + 2 e⁻ (X = SiCl3, trichlorosilyl)", "ωB97M-V": 9.78, "PBE0-D3(BJ)": 9.77, "r²SCAN-D4": 9.62, "B2GP-PLYP-D3(BJ)": 9.78, "CCSD(T)": 9.94}, {"member": "e⁻ + BMe2F → BMe2⁺ + F + 2 e⁻ (X = F)", "ωB97M-V": 13.22, "PBE0-D3(BJ)": 13.18, "r²SCAN-D4": 13.23, "B2GP-PLYP-D3(BJ)": 13.24, "CCSD(T)": 13.38}, {"member": "e⁻ + BMe2Cl → BMe2⁺ + Cl + 2 e⁻ (X = Cl)", "ωB97M-V": 11.29, "PBE0-D3(BJ)": 11.35, "r²SCAN-D4": 11.33, "B2GP-PLYP-D3(BJ)": 11.28, "CCSD(T)": 11.4}, {"member": "e⁻ + BMe2Br → BMe2⁺ + Br + 2 e⁻ (X = Br)", "ωB97M-V": 10.42, "PBE0-D3(BJ)": 10.59, "r²SCAN-D4": 10.57, "B2GP-PLYP-D3(BJ)": 10.5, "CCSD(T)": 10.6}, {"member": "e⁻ + BMe2I → BMe2⁺ + I + 2 e⁻ (X = I)", "ωB97M-V": 9.55, "PBE0-D3(BJ)": 9.76, "r²SCAN-D4": 9.7, "B2GP-PLYP-D3(BJ)": 9.65, "CCSD(T)": 9.72}, {"member": "e⁻ + BMe2(NCO) → BMe2⁺ + NCO + 2 e⁻ (X = NCO, isocyanato)", "ωB97M-V": 11.76, "PBE0-D3(BJ)": 11.86, "r²SCAN-D4": 11.74, "B2GP-PLYP-D3(BJ)": 11.93, "CCSD(T)": 11.93}, {"member": "e⁻ + BMe2(NH2) → BMe2⁺ + NH2 + 2 e⁻ (X = NH2, amido)", "ωB97M-V": 11.74, "PBE0-D3(BJ)": 11.74, "r²SCAN-D4": 11.6, "B2GP-PLYP-D3(BJ)": 11.75, "CCSD(T)": 11.88}, {"member": "e⁻ + BMe2(NHMe) → BMe2⁺ + NHMe + 2 e⁻ (X = NHMe, methylamido)", "ωB97M-V": 11.49, "PBE0-D3(BJ)": 11.48, "r²SCAN-D4": 11.32, "B2GP-PLYP-D3(BJ)": 11.52, "CCSD(T)": 11.67}, {"member": "e⁻ + BMe2(NHtBu) → BMe2⁺ + NHtBu + 2 e⁻ (X = NHtBu, tert-butylamido)", "ωB97M-V": 11.43, "PBE0-D3(BJ)": 11.41, "r²SCAN-D4": 11.24, "B2GP-PLYP-D3(BJ)": 11.46, "CCSD(T)": 11.61}, {"member": "e⁻ + BMe2(NMe2) → BMe2⁺ + NMe2 + 2 e⁻ (X = NMe2, dimethylamido)", "ωB97M-V": 11.18, "PBE0-D3(BJ)": 11.16, "r²SCAN-D4": 10.98, "B2GP-PLYP-D3(BJ)": 11.22, "CCSD(T)": 11.4}, {"member": "e⁻ + BMe2(NEtMe) → BMe2⁺ + NEtMe + 2 e⁻ (X = NEtMe, ethylmethylamido)", "ωB97M-V": 11.16, "PBE0-D3(BJ)": 11.13, "r²SCAN-D4": 10.96, "B2GP-PLYP-D3(BJ)": 11.2, "CCSD(T)": 11.39}, {"member": "e⁻ + BMe2(NEt2) → BMe2⁺ + NEt2 + 2 e⁻ (X = NEt2, diethylamido)", "ωB97M-V": 11.17, "PBE0-D3(BJ)": 11.13, "r²SCAN-D4": 10.96, "B2GP-PLYP-D3(BJ)": 11.22, "CCSD(T)": 11.4}, {"member": "e⁻ + BMe2(NiPr2) → BMe2⁺ + NiPr2 + 2 e⁻ (X = NiPr2, diisopropylamido)", "ωB97M-V": 11.03, "PBE0-D3(BJ)": 10.98, "r²SCAN-D4": 10.79, "B2GP-PLYP-D3(BJ)": 11.05}, {"member": "e⁻ + BMe2(NC4H8) → BMe2⁺ + NC4H8 + 2 e⁻ (X = NC4H8, pyrrolidino)", "ωB97M-V": 11.23, "PBE0-D3(BJ)": 11.19, "r²SCAN-D4": 11.02, "B2GP-PLYP-D3(BJ)": 11.28, "CCSD(T)": 11.44}, {"member": "e⁻ + BMe2(NSi2H6) → BMe2⁺ + NSi2H6 + 2 e⁻ (X = NSi2H6, disilylamido)", "ωB97M-V": 11.68, "PBE0-D3(BJ)": 11.67, "r²SCAN-D4": 11.48, "B2GP-PLYP-D3(BJ)": 11.76, "CCSD(T)": 11.9}, {"member": "e⁻ + BMe2(OH) → BMe2⁺ + OH + 2 e⁻ (X = OH, hydroxo)", "ωB97M-V": 12.29, "PBE0-D3(BJ)": 12.27, "r²SCAN-D4": 12.22, "B2GP-PLYP-D3(BJ)": 12.32, "CCSD(T)": 12.46}, {"member": "e⁻ + BMe2(OMe) → BMe2⁺ + OCH3 + 2 e⁻ (X = OMe, methoxo)", "ωB97M-V": 11.72, "PBE0-D3(BJ)": 11.66, "r²SCAN-D4": 11.58, "B2GP-PLYP-D3(BJ)": 11.8, "CCSD(T)": 11.97}, {"member": "e⁻ + BMe2(OEt) → BMe2⁺ + OEt + 2 e⁻ (X = OEt, ethoxo)", "note": "OEt keeps 1 imaginary mode, of up to 64i cm⁻¹, which pushing the atoms that way didn't remove.", "ωB97M-V": 11.7, "PBE0-D3(BJ)": 11.64, "r²SCAN-D4": 11.56, "B2GP-PLYP-D3(BJ)": 11.79, "CCSD(T)": 11.97}, {"member": "e⁻ + BMe2(OiPr) → BMe2⁺ + OiPr + 2 e⁻ (X = OiPr, isopropoxo)", "ωB97M-V": 11.8, "PBE0-D3(BJ)": 11.74, "r²SCAN-D4": 11.65, "B2GP-PLYP-D3(BJ)": 11.88, "CCSD(T)": 12.05}, {"member": "e⁻ + BMe2(OtBu) → BMe2⁺ + OtBu + 2 e⁻ (X = OtBu, tert-butoxo)", "ωB97M-V": 11.69, "PBE0-D3(BJ)": 11.62, "r²SCAN-D4": 11.52, "B2GP-PLYP-D3(BJ)": 11.77, "CCSD(T)": 11.93}, {"member": "e⁻ + BMe2(OCH2CF3) → BMe2⁺ + OCH2CF3 + 2 e⁻ (X = OCH2CF3, 2,2,2-trifluoroethoxo)", "ωB97M-V": 11.81, "PBE0-D3(BJ)": 11.74, "r²SCAN-D4": 11.66, "B2GP-PLYP-D3(BJ)": 11.88, "CCSD(T)": 12.05}, {"member": "e⁻ + BMe2(OPh) → BMe2⁺ + OPh + 2 e⁻ (X = OPh, phenoxo)", "note": "In the reference determinant of B2GP-PLYP-D3(BJ), OPh is a mixture of spins (⟨S²⟩ is 0.97, against 0.75 for a pure doublet), which makes B2GP-PLYP-D3(BJ) less sure.", "ωB97M-V": 10.97, "PBE0-D3(BJ)": 10.93, "r²SCAN-D4": 10.82, "B2GP-PLYP-D3(BJ)": 11.2, "CCSD(T)": 11.21}, {"member": "e⁻ + BMe2(OSiH3) → BMe2⁺ + SiH3O + 2 e⁻ (X = OSiH3, siloxo)", "ωB97M-V": 12.32, "PBE0-D3(BJ)": 12.28, "r²SCAN-D4": 12.19, "B2GP-PLYP-D3(BJ)": 12.42, "CCSD(T)": 12.56}, {"member": "e⁻ + BMe2(OSiMe3) → BMe2⁺ + OSiMe3 + 2 e⁻ (X = OSiMe3, trimethylsiloxo)", "ωB97M-V": 12.33, "PBE0-D3(BJ)": 12.28, "r²SCAN-D4": 12.18, "B2GP-PLYP-D3(BJ)": 12.44, "CCSD(T)": 12.57}, {"member": "e⁻ + BMe2(SMe) → BMe2⁺ + SMe + 2 e⁻ (X = SMe, methanethiolato)", "ωB97M-V": 10.46, "PBE0-D3(BJ)": 10.53, "r²SCAN-D4": 10.46, "B2GP-PLYP-D3(BJ)": 10.48, "CCSD(T)": 10.65}, {"member": "e⁻ + BMe2(StBu) → BMe2⁺ + StBu + 2 e⁻ (X = StBu, tert-butanethiolato)", "ωB97M-V": 10.41, "PBE0-D3(BJ)": 10.48, "r²SCAN-D4": 10.4, "B2GP-PLYP-D3(BJ)": 10.44, "CCSD(T)": 10.6}, {"member": "e⁻ + BMe2(O2CH) → BMe2⁺ + O2CH + 2 e⁻ (X = O2CH, formato)", "ωB97M-V": 11.66, "PBE0-D3(BJ)": 11.54, "r²SCAN-D4": 11.35, "B2GP-PLYP-D3(BJ)": 11.73, "CCSD(T)": 11.89}, {"member": "e⁻ + BMe2(OAc) → BMe2⁺ + OAc + 2 e⁻ (X = OAc, acetato)", "ωB97M-V": 11.7, "PBE0-D3(BJ)": 11.55, "r²SCAN-D4": 11.33, "B2GP-PLYP-D3(BJ)": 11.6, "CCSD(T)": 11.85}, {"member": "e⁻ + BMe2(acac) → BMe2⁺ + acac + 2 e⁻ (X = acac, acetylacetonato)", "ωB97M-V": 11.53, "PBE0-D3(BJ)": 11.56, "r²SCAN-D4": 11.48, "B2GP-PLYP-D3(BJ)": 11.64, "CCSD(T)": 11.71}, {"member": "e⁻ + BMe2(hfac) → BMe2⁺ + hfac + 2 e⁻ (X = hfac, hexafluoroacetylacetonato)", "ωB97M-V": 11.54, "PBE0-D3(BJ)": 11.59, "r²SCAN-D4": 11.52, "B2GP-PLYP-D3(BJ)": 11.72}, {"member": "e⁻ + BMe2(Me-amd) → BMe2⁺ + Me-amd + 2 e⁻ (X = Me-amd, N,N'-dimethylacetamidinato)", "ωB97M-V": 11.02, "PBE0-D3(BJ)": 11.1, "r²SCAN-D4": 10.87, "B2GP-PLYP-D3(BJ)": 11.17, "CCSD(T)": 11.23}, {"member": "e⁻ + BMe2(dmae) → BMe2⁺ + dmae + 2 e⁻ (X = dmae, 2-dimethylaminoethoxo)", "ωB97M-V": 11.84, "PBE0-D3(BJ)": 11.67, "r²SCAN-D4": 11.45, "B2GP-PLYP-D3(BJ)": 11.94, "CCSD(T)": 12.17}, {"member": "e⁻ + BMe2(dmp) → BMe2⁺ + dmp + 2 e⁻ (X = dmp, 3-dimethylaminopropyl)", "ωB97M-V": 10.85, "PBE0-D3(BJ)": 10.81, "r²SCAN-D4": 10.59, "B2GP-PLYP-D3(BJ)": 10.81, "CCSD(T)": 11.09}], "agreement": {"margin": 0.05, "all methods": {"on_each_member's_sign": {"agree": 45, "disagree": 0}, "on_each_pair's_order": {"agree": 883, "disagree": 25, "too_close_to_tell": 82}}, "PBE0-D3(BJ) against ωB97M-V": {"on_each_member's_sign": {"agree": 45, "disagree": 0}, "on_each_pair's_order": {"agree": 917, "disagree": 3, "too_close_to_tell": 70}, "mean_difference": -0.0122, "mean_absolute_difference_as_percent_of_the_mean_size": 0.5, "mean_absolute_difference_in_changes_between_members_as_percent_of_their_mean_size": 7.4}, "r²SCAN-D4 against ωB97M-V": {"on_each_member's_sign": {"agree": 45, "disagree": 0}, "on_each_pair's_order": {"agree": 906, "disagree": 15, "too_close_to_tell": 69}, "mean_difference": -0.144, "mean_absolute_difference_as_percent_of_the_mean_size": 1.4, "mean_absolute_difference_in_changes_between_members_as_percent_of_their_mean_size": 12.1}, "B2GP-PLYP-D3(BJ) against ωB97M-V": {"on_each_member's_sign": {"agree": 45, "disagree": 0}, "on_each_pair's_order": {"agree": 921, "disagree": 2, "too_close_to_tell": 67}, "mean_difference": 0.05, "mean_absolute_difference_as_percent_of_the_mean_size": 0.6, "mean_absolute_difference_in_changes_between_members_as_percent_of_their_mean_size": 7.3}, "CCSD(T) against ωB97M-V": {"on_each_member's_sign": {"agree": 43, "disagree": 0}, "on_each_pair's_order": {"agree": 843, "disagree": 0, "too_close_to_tell": 60}, "mean_difference": 0.196, "mean_absolute_difference_as_percent_of_the_mean_size": 1.8, "mean_absolute_difference_in_changes_between_members_as_percent_of_their_mean_size": 5.0}}}, {"quantity": "the threshold at 0 K of dissociative attachment, with the electron on what remains, in eV", "methods_and_checks": ["A threshold is the least energy that an electron has to bring for the parts at rest, with no barrier or resonance calculated, and a negative one means that the step gives out energy. Single points in PySCF, in a triple-zeta basis with diffuse functions (quadruple zeta for CCSD(T)), on ωB97X-D3(BJ) structures, with a shared spin–orbit shift and, unless the value is vertical, zero-point energy. A member may never have been made. Each ion has the lowest form that any start reached. Other isomers weren't searched for, and may lie lower. Thresholds of attachment aren't checked against measurements."], "members": [{"member": "e⁻ + BCpMe2 → BMe2⁻ + Cp (X = Cp)", "ωB97M-V": 3.63, "PBE0-D3(BJ)": 3.65, "r²SCAN-D4": 3.52, "B2GP-PLYP-D3(BJ)": 3.69, "CCSD(T)": 3.54}, {"member": "e⁻ + B(allyl)Me2 → BMe2⁻ + allyl (X = allyl, allyl)", "ωB97M-V": 3.73, "PBE0-D3(BJ)": 3.67, "r²SCAN-D4": 3.47, "B2GP-PLYP-D3(BJ)": 3.72, "CCSD(T)": 3.59}, {"member": "e⁻ + BHMe2 → BMe2⁻ + H (X = H)", "ωB97M-V": 4.4, "PBE0-D3(BJ)": 4.34, "r²SCAN-D4": 4.34, "B2GP-PLYP-D3(BJ)": 4.39, "CCSD(T)": 4.26}, {"member": "e⁻ + BMe3 → BMe2⁻ + CH3 (X = Me)", "ωB97M-V": 4.43, "PBE0-D3(BJ)": 4.41, "r²SCAN-D4": 4.23, "B2GP-PLYP-D3(BJ)": 4.36, "CCSD(T)": 4.24}, {"member": "e⁻ + BMe2Et → BMe2⁻ + C2H5 (X = Et)", "ωB97M-V": 4.26, "PBE0-D3(BJ)": 4.21, "r²SCAN-D4": 4.03, "B2GP-PLYP-D3(BJ)": 4.2, "CCSD(T)": 4.1}, {"member": "e⁻ + BMe2(iPr) → BMe2⁻ + iPr (X = iPr, isopropyl)", "ωB97M-V": 4.07, "PBE0-D3(BJ)": 3.99, "r²SCAN-D4": 3.83, "B2GP-PLYP-D3(BJ)": 4.03, "CCSD(T)": 3.95}, {"member": "e⁻ + BMe2(tBu) → BMe2⁻ + tBu (X = tBu, tert-butyl)", "ωB97M-V": 3.97, "PBE0-D3(BJ)": 3.85, "r²SCAN-D4": 3.68, "B2GP-PLYP-D3(BJ)": 3.93, "CCSD(T)": 3.87}, {"member": "e⁻ + BMe2(CH2tBu) → BMe2⁻ + CH2tBu (X = CH2tBu, neopentyl)", "ωB97M-V": 4.26, "PBE0-D3(BJ)": 4.2, "r²SCAN-D4": 4.02, "B2GP-PLYP-D3(BJ)": 4.2, "CCSD(T)": 4.09}, {"member": "e⁻ + BMe2(CH2SiMe3) → BMe2⁻ + CH2SiMe3 (X = CH2SiMe3, trimethylsilylmethyl)", "ωB97M-V": 4.52, "PBE0-D3(BJ)": 4.49, "r²SCAN-D4": 4.31, "B2GP-PLYP-D3(BJ)": 4.47, "CCSD(T)": 4.34}, {"member": "e⁻ + BMe2(CH2Ph) → BMe2⁻ + CH2Ph (X = CH2Ph, benzyl)", "note": "In the reference determinant of B2GP-PLYP-D3(BJ), CH2Ph is a mixture of spins (⟨S²⟩ is 0.95, against 0.75 for a pure doublet), which makes B2GP-PLYP-D3(BJ) less sure.", "ωB97M-V": 3.92, "PBE0-D3(BJ)": 3.86, "r²SCAN-D4": 3.67, "B2GP-PLYP-D3(BJ)": 4.02, "CCSD(T)": 3.77}, {"member": "e⁻ + BMe2Ph → BMe2⁻ + Ph (X = Ph)", "ωB97M-V": 4.98, "PBE0-D3(BJ)": 4.93, "r²SCAN-D4": 4.75, "B2GP-PLYP-D3(BJ)": 5.02, "CCSD(T)": 4.84}, {"member": "e⁻ + BMe2(SiMe3) → BMe2⁻ + SiMe3 (X = SiMe3, trimethylsilyl)", "ωB97M-V": 3.66, "PBE0-D3(BJ)": 3.59, "r²SCAN-D4": 3.46, "B2GP-PLYP-D3(BJ)": 3.6, "CCSD(T)": 3.5}, {"member": "e⁻ + BMe2(SiCl3) → BMe2⁻ + SiCl3 (X = SiCl3, trichlorosilyl)", "ωB97M-V": 3.85, "PBE0-D3(BJ)": 3.81, "r²SCAN-D4": 3.66, "B2GP-PLYP-D3(BJ)": 3.82, "CCSD(T)": 3.71}, {"member": "e⁻ + BMe2F → BMe2⁻ + F (X = F)", "ωB97M-V": 7.3, "PBE0-D3(BJ)": 7.22, "r²SCAN-D4": 7.28, "B2GP-PLYP-D3(BJ)": 7.29, "CCSD(T)": 7.14}, {"member": "e⁻ + BMe2Cl → BMe2⁻ + Cl (X = Cl)", "ωB97M-V": 5.37, "PBE0-D3(BJ)": 5.39, "r²SCAN-D4": 5.37, "B2GP-PLYP-D3(BJ)": 5.33, "CCSD(T)": 5.17}, {"member": "e⁻ + BMe2Br → BMe2⁻ + Br (X = Br)", "ωB97M-V": 4.5, "PBE0-D3(BJ)": 4.62, "r²SCAN-D4": 4.62, "B2GP-PLYP-D3(BJ)": 4.54, "CCSD(T)": 4.37}, {"member": "e⁻ + BMe2I → BMe2⁻ + I (X = I)", "ωB97M-V": 3.63, "PBE0-D3(BJ)": 3.8, "r²SCAN-D4": 3.74, "B2GP-PLYP-D3(BJ)": 3.7, "CCSD(T)": 3.49}, {"member": "e⁻ + BMe2(NCO) → BMe2⁻ + NCO (X = NCO, isocyanato)", "ωB97M-V": 5.84, "PBE0-D3(BJ)": 5.9, "r²SCAN-D4": 5.78, "B2GP-PLYP-D3(BJ)": 5.98, "CCSD(T)": 5.7}, {"member": "e⁻ + BMe2(NH2) → BMe2⁻ + NH2 (X = NH2, amido)", "ωB97M-V": 5.82, "PBE0-D3(BJ)": 5.78, "r²SCAN-D4": 5.64, "B2GP-PLYP-D3(BJ)": 5.8, "CCSD(T)": 5.64}, {"member": "e⁻ + BMe2(NHMe) → BMe2⁻ + NHMe (X = NHMe, methylamido)", "ωB97M-V": 5.56, "PBE0-D3(BJ)": 5.52, "r²SCAN-D4": 5.36, "B2GP-PLYP-D3(BJ)": 5.57, "CCSD(T)": 5.44}, {"member": "e⁻ + BMe2(NHtBu) → BMe2⁻ + NHtBu (X = NHtBu, tert-butylamido)", "ωB97M-V": 5.51, "PBE0-D3(BJ)": 5.44, "r²SCAN-D4": 5.28, "B2GP-PLYP-D3(BJ)": 5.51, "CCSD(T)": 5.38}, {"member": "e⁻ + BMe2(NMe2) → BMe2⁻ + NMe2 (X = NMe2, dimethylamido)", "ωB97M-V": 5.25, "PBE0-D3(BJ)": 5.2, "r²SCAN-D4": 5.03, "B2GP-PLYP-D3(BJ)": 5.27, "CCSD(T)": 5.17}, {"member": "e⁻ + BMe2(NEtMe) → BMe2⁻ + NEtMe (X = NEtMe, ethylmethylamido)", "ωB97M-V": 5.23, "PBE0-D3(BJ)": 5.17, "r²SCAN-D4": 5.0, "B2GP-PLYP-D3(BJ)": 5.25, "CCSD(T)": 5.16}, {"member": "e⁻ + BMe2(NEt2) → BMe2⁻ + NEt2 (X = NEt2, diethylamido)", "ωB97M-V": 5.25, "PBE0-D3(BJ)": 5.17, "r²SCAN-D4": 5.0, "B2GP-PLYP-D3(BJ)": 5.27, "CCSD(T)": 5.17}, {"member": "e⁻ + BMe2(NiPr2) → BMe2⁻ + NiPr2 (X = NiPr2, diisopropylamido)", "ωB97M-V": 5.1, "PBE0-D3(BJ)": 5.02, "r²SCAN-D4": 4.83, "B2GP-PLYP-D3(BJ)": 5.1}, {"member": "e⁻ + BMe2(NC4H8) → BMe2⁻ + NC4H8 (X = NC4H8, pyrrolidino)", "ωB97M-V": 5.3, "PBE0-D3(BJ)": 5.22, "r²SCAN-D4": 5.06, "B2GP-PLYP-D3(BJ)": 5.33, "CCSD(T)": 5.2}, {"member": "e⁻ + BMe2(NSi2H6) → BMe2⁻ + NSi2H6 (X = NSi2H6, disilylamido)", "ωB97M-V": 5.76, "PBE0-D3(BJ)": 5.7, "r²SCAN-D4": 5.52, "B2GP-PLYP-D3(BJ)": 5.81, "CCSD(T)": 5.67}, {"member": "e⁻ + BMe2(OH) → BMe2⁻ + OH (X = OH, hydroxo)", "ωB97M-V": 6.37, "PBE0-D3(BJ)": 6.31, "r²SCAN-D4": 6.27, "B2GP-PLYP-D3(BJ)": 6.37, "CCSD(T)": 6.23}, {"member": "e⁻ + BMe2(OMe) → BMe2⁻ + OCH3 (X = OMe, methoxo)", "ωB97M-V": 5.8, "PBE0-D3(BJ)": 5.7, "r²SCAN-D4": 5.63, "B2GP-PLYP-D3(BJ)": 5.85, "CCSD(T)": 5.74}, {"member": "e⁻ + BMe2(OEt) → BMe2⁻ + OEt (X = OEt, ethoxo)", "note": "OEt keeps 1 imaginary mode, of up to 64i cm⁻¹, which pushing the atoms that way didn't remove.", "ωB97M-V": 5.78, "PBE0-D3(BJ)": 5.67, "r²SCAN-D4": 5.6, "B2GP-PLYP-D3(BJ)": 5.84, "CCSD(T)": 5.73}, {"member": "e⁻ + BMe2(OiPr) → BMe2⁻ + OiPr (X = OiPr, isopropoxo)", "ωB97M-V": 5.88, "PBE0-D3(BJ)": 5.77, "r²SCAN-D4": 5.69, "B2GP-PLYP-D3(BJ)": 5.93, "CCSD(T)": 5.82}, {"member": "e⁻ + BMe2(OtBu) → BMe2⁻ + OtBu (X = OtBu, tert-butoxo)", "ωB97M-V": 5.77, "PBE0-D3(BJ)": 5.66, "r²SCAN-D4": 5.57, "B2GP-PLYP-D3(BJ)": 5.82, "CCSD(T)": 5.69}, {"member": "e⁻ + BMe2(OCH2CF3) → BMe2⁻ + OCH2CF3 (X = OCH2CF3, 2,2,2-trifluoroethoxo)", "ωB97M-V": 5.89, "PBE0-D3(BJ)": 5.77, "r²SCAN-D4": 5.7, "B2GP-PLYP-D3(BJ)": 5.93, "CCSD(T)": 5.82}, {"member": "e⁻ + BMe2(OPh) → BMe2⁻ + OPh (X = OPh, phenoxo)", "note": "In the reference determinant of B2GP-PLYP-D3(BJ), OPh is a mixture of spins (⟨S²⟩ is 0.97, against 0.75 for a pure doublet), which makes B2GP-PLYP-D3(BJ) less sure.", "ωB97M-V": 5.05, "PBE0-D3(BJ)": 4.97, "r²SCAN-D4": 4.86, "B2GP-PLYP-D3(BJ)": 5.25, "CCSD(T)": 4.98}, {"member": "e⁻ + BMe2(OSiH3) → BMe2⁻ + SiH3O (X = OSiH3, siloxo)", "ωB97M-V": 6.39, "PBE0-D3(BJ)": 6.31, "r²SCAN-D4": 6.23, "B2GP-PLYP-D3(BJ)": 6.47, "CCSD(T)": 6.32}, {"member": "e⁻ + BMe2(OSiMe3) → BMe2⁻ + OSiMe3 (X = OSiMe3, trimethylsiloxo)", "ωB97M-V": 6.41, "PBE0-D3(BJ)": 6.32, "r²SCAN-D4": 6.22, "B2GP-PLYP-D3(BJ)": 6.49, "CCSD(T)": 6.34}, {"member": "e⁻ + BMe2(SMe) → BMe2⁻ + SMe (X = SMe, methanethiolato)", "ωB97M-V": 4.54, "PBE0-D3(BJ)": 4.57, "r²SCAN-D4": 4.5, "B2GP-PLYP-D3(BJ)": 4.53, "CCSD(T)": 4.42}, {"member": "e⁻ + BMe2(StBu) → BMe2⁻ + StBu (X = StBu, tert-butanethiolato)", "ωB97M-V": 4.49, "PBE0-D3(BJ)": 4.52, "r²SCAN-D4": 4.44, "B2GP-PLYP-D3(BJ)": 4.49, "CCSD(T)": 4.37}, {"member": "e⁻ + BMe2(O2CH) → BMe2⁻ + O2CH (X = O2CH, formato)", "ωB97M-V": 5.74, "PBE0-D3(BJ)": 5.58, "r²SCAN-D4": 5.39, "B2GP-PLYP-D3(BJ)": 5.78, "CCSD(T)": 5.65}, {"member": "e⁻ + BMe2(OAc) → BMe2⁻ + OAc (X = OAc, acetato)", "ωB97M-V": 5.78, "PBE0-D3(BJ)": 5.59, "r²SCAN-D4": 5.38, "B2GP-PLYP-D3(BJ)": 5.65, "CCSD(T)": 5.62}, {"member": "e⁻ + BMe2(acac) → BMe2⁻ + acac (X = acac, acetylacetonato)", "ωB97M-V": 5.61, "PBE0-D3(BJ)": 5.6, "r²SCAN-D4": 5.53, "B2GP-PLYP-D3(BJ)": 5.69, "CCSD(T)": 5.48}, {"member": "e⁻ + BMe2(hfac) → BMe2⁻ + hfac (X = hfac, hexafluoroacetylacetonato)", "ωB97M-V": 5.62, "PBE0-D3(BJ)": 5.63, "r²SCAN-D4": 5.56, "B2GP-PLYP-D3(BJ)": 5.76}, {"member": "e⁻ + BMe2(Me-amd) → BMe2⁻ + Me-amd (X = Me-amd, N,N'-dimethylacetamidinato)", "ωB97M-V": 5.1, "PBE0-D3(BJ)": 5.14, "r²SCAN-D4": 4.91, "B2GP-PLYP-D3(BJ)": 5.22, "CCSD(T)": 5.0}, {"member": "e⁻ + BMe2(dmae) → BMe2⁻ + dmae (X = dmae, 2-dimethylaminoethoxo)", "ωB97M-V": 5.92, "PBE0-D3(BJ)": 5.71, "r²SCAN-D4": 5.49, "B2GP-PLYP-D3(BJ)": 5.99, "CCSD(T)": 5.93}, {"member": "e⁻ + BMe2(dmp) → BMe2⁻ + dmp (X = dmp, 3-dimethylaminopropyl)", "ωB97M-V": 4.92, "PBE0-D3(BJ)": 4.85, "r²SCAN-D4": 4.63, "B2GP-PLYP-D3(BJ)": 4.86, "CCSD(T)": 4.86}], "agreement": {"margin": 0.05, "all methods": {"on_each_member's_sign": {"agree": 45, "disagree": 0}, "on_each_pair's_order": {"agree": 883, "disagree": 23, "too_close_to_tell": 84}}, "PBE0-D3(BJ) against ωB97M-V": {"on_each_member's_sign": {"agree": 45, "disagree": 0}, "on_each_pair's_order": {"agree": 914, "disagree": 3, "too_close_to_tell": 73}, "mean_difference": -0.052, "mean_absolute_difference_as_percent_of_the_mean_size": 1.5, "mean_absolute_difference_in_changes_between_members_as_percent_of_their_mean_size": 7.4}, "r²SCAN-D4 against ωB97M-V": {"on_each_member's_sign": {"agree": 45, "disagree": 0}, "on_each_pair's_order": {"agree": 905, "disagree": 15, "too_close_to_tell": 70}, "mean_difference": -0.18, "mean_absolute_difference_as_percent_of_the_mean_size": 3.7, "mean_absolute_difference_in_changes_between_members_as_percent_of_their_mean_size": 12.0}, "B2GP-PLYP-D3(BJ) against ωB97M-V": {"on_each_member's_sign": {"agree": 45, "disagree": 0}, "on_each_pair's_order": {"agree": 921, "disagree": 1, "too_close_to_tell": 68}, "mean_difference": 0.0213, "mean_absolute_difference_as_percent_of_the_mean_size": 1.0, "mean_absolute_difference_in_changes_between_members_as_percent_of_their_mean_size": 7.2}, "CCSD(T) against ωB97M-V": {"on_each_member's_sign": {"agree": 43, "disagree": 0}, "on_each_pair's_order": {"agree": 842, "disagree": 0, "too_close_to_tell": 61}, "mean_difference": -0.115, "mean_absolute_difference_as_percent_of_the_mean_size": 2.3, "mean_absolute_difference_in_changes_between_members_as_percent_of_their_mean_size": 5.0}}}]}